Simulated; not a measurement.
{"series": "Ions by the loss of all but NO from the nitrosyl compounds XNO, in the gas", "what_changes": "the group X", "about": "These values are gathered from the members' own records, and the series may have further members that aren't given here. A pair of members is compared in the methods that have both. The methods disagree on it if two put it in opposite orders, each by more than any stated margin, and it's otherwise too close to tell if one is within that margin. Signs are counted likewise. A percentage is null where the mean size is within the margin. Agreement between methods doesn't show that they're right.", "quantities": [{"quantity": "the threshold at 0 K of dissociative attachment, with the electron on what is lost, in eV", "methods_and_checks": ["A threshold is the least energy that an electron has to bring for the parts at rest, with no barrier or resonance calculated, and a negative one means that the step gives out energy. Single points in PySCF, in a triple-zeta basis with diffuse functions (quadruple zeta for CCSD(T)), on ωB97X-D3(BJ) structures, with a shared spin–orbit shift and, unless the value is vertical, zero-point energy. A member may never have been made. Each ion has the lowest form that any start reached. Other isomers weren't searched for, and may lie lower. Thresholds of attachment aren't checked against measurements."], "members": [{"member": "e⁻ + HNO → NO + H⁻", "ωB97M-V": 1.22, "PBE0-D3(BJ)": 1.29, "r²SCAN-D4": 1.2, "B2GP-PLYP-D3(BJ)": 1.33, "CCSD(T)": 1.28}, {"member": "e⁻ + HONO → NO + OH⁻", "ωB97M-V": 0.36, "PBE0-D3(BJ)": 0.51, "r²SCAN-D4": 0.52, "B2GP-PLYP-D3(BJ)": 0.18, "CCSD(T)": 0.23}, {"member": "e⁻ + ClNO → NO + Cl⁻", "ωB97M-V": -2.05, "PBE0-D3(BJ)": -1.85, "r²SCAN-D4": -1.67, "B2GP-PLYP-D3(BJ)": -2.04, "CCSD(T)": -1.99}, {"member": "e⁻ + BrNO → NO + Br⁻", "ωB97M-V": -2.25, "PBE0-D3(BJ)": -2.02, "r²SCAN-D4": -1.81, "B2GP-PLYP-D3(BJ)": -2.18, "CCSD(T)": -2.17}], "agreement": {"margin": 0.05, "all methods": {"on_each_member's_sign": {"agree": 4, "disagree": 0}, "on_each_pair's_order": {"agree": 6, "disagree": 0}}, "PBE0-D3(BJ) against ωB97M-V": {"on_each_member's_sign": {"agree": 4, "disagree": 0}, "on_each_pair's_order": {"agree": 6, "disagree": 0}, "mean_difference": 0.162, "mean_absolute_difference_as_percent_of_the_mean_size": 11.1, "mean_absolute_difference_in_changes_between_members_as_percent_of_their_mean_size": 4.1}, "r²SCAN-D4 against ωB97M-V": {"on_each_member's_sign": {"agree": 4, "disagree": 0}, "on_each_pair's_order": {"agree": 6, "disagree": 0}, "mean_difference": 0.24, "mean_absolute_difference_as_percent_of_the_mean_size": 17.0, "mean_absolute_difference_in_changes_between_members_as_percent_of_their_mean_size": 12.5}, "B2GP-PLYP-D3(BJ) against ωB97M-V": {"on_each_member's_sign": {"agree": 4, "disagree": 0}, "on_each_pair's_order": {"agree": 6, "disagree": 0}, "mean_difference": 0.0025, "mean_absolute_difference_as_percent_of_the_mean_size": 6.3, "mean_absolute_difference_in_changes_between_members_as_percent_of_their_mean_size": 7.3}, "CCSD(T) against ωB97M-V": {"on_each_member's_sign": {"agree": 4, "disagree": 0}, "on_each_pair's_order": {"agree": 6, "disagree": 0}, "mean_difference": 0.0175, "mean_absolute_difference_as_percent_of_the_mean_size": 5.6, "mean_absolute_difference_in_changes_between_members_as_percent_of_their_mean_size": 4.9}}}, {"quantity": "the threshold at 0 K of dissociative ionisation, in eV", "methods_and_checks": ["A threshold is the least energy that an electron has to bring for the parts at rest, with no barrier or resonance calculated, and a negative one means that the step gives out energy. Single points in PySCF, in a triple-zeta basis with diffuse functions (quadruple zeta for CCSD(T)), on ωB97X-D3(BJ) structures, with a shared spin–orbit shift and, unless the value is vertical, zero-point energy. A member may never have been made. Each ion has the lowest form that any start reached. Other isomers weren't searched for, and may lie lower. The check that follows covers only the members that are marked as within it. On 16 measured thresholds of dissociative ionisation (of halomethanes, three hydrides and three carbonyls), ωB97M-V is off by a mean of 0.25 eV (2.1%), which passes the limit of 3% that was set beforehand, as do its trends."], "members": [{"member": "e⁻ + HNO → NO⁺ + H + 2 e⁻", "ωB97M-V": 11.33, "PBE0-D3(BJ)": 11.44, "r²SCAN-D4": 11.47, "B2GP-PLYP-D3(BJ)": 11.17, "CCSD(T)": 11.21}, {"member": "e⁻ + HONO → NO⁺ + OH + 2 e⁻", "note": "It's within the check.", "ωB97M-V": 11.41, "PBE0-D3(BJ)": 11.66, "r²SCAN-D4": 11.72, "B2GP-PLYP-D3(BJ)": 11.25, "CCSD(T)": 11.21}, {"member": "e⁻ + ClNO → NO⁺ + Cl + 2 e⁻", "ωB97M-V": 10.89, "PBE0-D3(BJ)": 11.24, "r²SCAN-D4": 11.49, "B2GP-PLYP-D3(BJ)": 10.81, "CCSD(T)": 10.74}, {"member": "e⁻ + BrNO → NO⁺ + Br + 2 e⁻", "ωB97M-V": 10.33, "PBE0-D3(BJ)": 10.81, "r²SCAN-D4": 11.11, "B2GP-PLYP-D3(BJ)": 10.39, "CCSD(T)": 10.3}], "agreement": {"margin": 0.05, "all methods": {"on_each_member's_sign": {"agree": 4, "disagree": 0}, "on_each_pair's_order": {"agree": 4, "disagree": 0, "too_close_to_tell": 2}}, "PBE0-D3(BJ) against ωB97M-V": {"on_each_member's_sign": {"agree": 4, "disagree": 0}, "on_each_pair's_order": {"agree": 6, "disagree": 0}, "mean_difference": 0.297, "mean_absolute_difference_as_percent_of_the_mean_size": 2.7, "mean_absolute_difference_in_changes_between_members_as_percent_of_their_mean_size": 32.9}, "r²SCAN-D4 against ωB97M-V": {"on_each_member's_sign": {"agree": 4, "disagree": 0}, "on_each_pair's_order": {"agree": 5, "disagree": 0, "too_close_to_tell": 1}, "mean_difference": 0.458, "mean_absolute_difference_as_percent_of_the_mean_size": 4.2, "mean_absolute_difference_in_changes_between_members_as_percent_of_their_mean_size": 60.1}, "B2GP-PLYP-D3(BJ) against ωB97M-V": {"on_each_member's_sign": {"agree": 4, "disagree": 0}, "on_each_pair's_order": {"agree": 6, "disagree": 0}, "mean_difference": -0.085, "mean_absolute_difference_as_percent_of_the_mean_size": 1.0, "mean_absolute_difference_in_changes_between_members_as_percent_of_their_mean_size": 20.1}, "CCSD(T) against ωB97M-V": {"on_each_member's_sign": {"agree": 4, "disagree": 0}, "on_each_pair's_order": {"agree": 5, "disagree": 0, "too_close_to_tell": 1}, "mean_difference": -0.125, "mean_absolute_difference_as_percent_of_the_mean_size": 1.1, "mean_absolute_difference_in_changes_between_members_as_percent_of_their_mean_size": 14.7}}}, {"quantity": "the threshold at 0 K of dissociative attachment, with the electron on what remains, in eV", "methods_and_checks": ["A threshold is the least energy that an electron has to bring for the parts at rest, with no barrier or resonance calculated, and a negative one means that the step gives out energy. Single points in PySCF, in a triple-zeta basis with diffuse functions (quadruple zeta for CCSD(T)), on ωB97X-D3(BJ) structures, with a shared spin–orbit shift and, unless the value is vertical, zero-point energy. A member may never have been made. Each ion has the lowest form that any start reached. Other isomers weren't searched for, and may lie lower. Thresholds of attachment aren't checked against measurements."], "members": [{"member": "e⁻ + HNO → NO⁻ + H", "ωB97M-V": 1.88, "PBE0-D3(BJ)": 1.67, "r²SCAN-D4": 1.59, "B2GP-PLYP-D3(BJ)": 1.78, "CCSD(T)": 2.0}, {"member": "e⁻ + HONO → NO⁻ + OH", "ωB97M-V": 1.95, "PBE0-D3(BJ)": 1.89, "r²SCAN-D4": 1.84, "B2GP-PLYP-D3(BJ)": 1.86, "CCSD(T)": 2.0}, {"member": "e⁻ + ClNO → NO⁻ + Cl", "ωB97M-V": 1.43, "PBE0-D3(BJ)": 1.47, "r²SCAN-D4": 1.61, "B2GP-PLYP-D3(BJ)": 1.41, "CCSD(T)": 1.52}, {"member": "e⁻ + BrNO → NO⁻ + Br", "ωB97M-V": 0.87, "PBE0-D3(BJ)": 1.04, "r²SCAN-D4": 1.22, "B2GP-PLYP-D3(BJ)": 1.0, "CCSD(T)": 1.09}], "agreement": {"margin": 0.05, "all methods": {"on_each_member's_sign": {"agree": 4, "disagree": 0}, "on_each_pair's_order": {"agree": 4, "disagree": 0, "too_close_to_tell": 2}}, "PBE0-D3(BJ) against ωB97M-V": {"on_each_member's_sign": {"agree": 4, "disagree": 0}, "on_each_pair's_order": {"agree": 6, "disagree": 0}, "mean_difference": -0.015, "mean_absolute_difference_as_percent_of_the_mean_size": 7.8, "mean_absolute_difference_in_changes_between_members_as_percent_of_their_mean_size": 33.6}, "r²SCAN-D4 against ωB97M-V": {"on_each_member's_sign": {"agree": 4, "disagree": 0}, "on_each_pair's_order": {"agree": 5, "disagree": 0, "too_close_to_tell": 1}, "mean_difference": 0.0325, "mean_absolute_difference_as_percent_of_the_mean_size": 15.2, "mean_absolute_difference_in_changes_between_members_as_percent_of_their_mean_size": 59.9}, "B2GP-PLYP-D3(BJ) against ωB97M-V": {"on_each_member's_sign": {"agree": 4, "disagree": 0}, "on_each_pair's_order": {"agree": 6, "disagree": 0}, "mean_difference": -0.02, "mean_absolute_difference_as_percent_of_the_mean_size": 5.5, "mean_absolute_difference_in_changes_between_members_as_percent_of_their_mean_size": 20.6}, "CCSD(T) against ωB97M-V": {"on_each_member's_sign": {"agree": 4, "disagree": 0}, "on_each_pair's_order": {"agree": 5, "disagree": 0, "too_close_to_tell": 1}, "mean_difference": 0.12, "mean_absolute_difference_as_percent_of_the_mean_size": 7.8, "mean_absolute_difference_in_changes_between_members_as_percent_of_their_mean_size": 14.6}}}]}